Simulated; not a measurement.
{"formula": "Sr3Co(CN)3", "space_group": "P6_3/m", "property": "point defect", "of": {"defect": "Co vacancy"}, "method": {"name": "DD-RSH-CAM supercell at one k-point, with the atoms held where r²SCAN left them after a search in PBEsol, and corrected for its size", "program": "VASP 6.6.1, with our DFT code for the band gap and the permittivities, and pydefect 0.10.1 for the correction"}, "notes": ["Charges from +3 to −3 were calculated, in a supercell of 60 atoms whose images lie 10.2 Å apart. There, at one mean-value k-point, away from Γ, VASP relaxed 26 defect structures with PBEsol, and then, with r²SCAN, the best at each charge that the defect held. A relaxation stops, often at its first step in the second functional, once it is predicted to gain under 4 meV more in the first or 8 meV in the second, and that gain is counted. One that runs out of steps may have up to 50 meV left. The size correction (after Kumagai and Oba) uses a static permittivity of 10.2 to 12.8 by axis.", "VASP then ran DD-RSH-CAM on four of the defect's structures and on the perfect cell, with the atoms held. Those are the states that were stable in r²SCAN or might become so, and the hybrid hasn't tested any other charge. The valence-band top is the perfect cell's highest level, moved by r²SCAN's step from its k-point to the true top, and the gap of 2.0 eV is DD-RSH-CAM's by our DFT code. DD-RSH-CAM's share of exact exchange falls from 100% at short range to 18% at long range, which is the inverse of the crystal's electronic permittivity, and is half way between at 0.4 Å. Where a band edge is made of d levels whose shell isn't full, DD-RSH-CAM's gap can be far too wide: by 1 to 3 eV in the monoxides from MnO to NiO (Liu et al., 2020, J. Phys.: Condens. Matter 32, 015502). In our tests it is 0.7 eV too wide in TiO₂, whose shell is empty, and in LiCoO₂, whose cobalt has no moment, it is 6.5 eV where HSE06 gives 4.2.", "The remaining notes are on the crystal's structure and ground state.", "The gap in r²SCAN is typically 20 to 30% too narrow, by our tests."], "caution": "Some of these results are doubtful; see the notes after them.", "values": {"host_band_gap_eV": 2.04, "stable_charges": null, "transition_levels": [{"charges": "+2/+1", "above_valence_band_eV": null, "below_conduction_band_eV": null}, {"charges": "+1/0", "above_valence_band_eV": null, "below_conduction_band_eV": null}]}, "structure": {"cell": {"a": 8.68, "c": 5.389}, "sites": [["Sr", "6h", 0.372, 0.0655, 0.25], ["Co", "2c", "1/3", "2/3", 0.25], ["C", "6h", 0.1492, 0.6957, 0.25], ["N", "6h", 0.0236, 0.7248, 0.25]], "relaxed_in": "r²SCAN", "starting_structure": "a calculated one from the Materials Project"}, "ground_state": {"method": "r²SCAN", "program": "our DFT code", "energy_above_hull_meV_per_atom": 0, "magnetic_order": "none"}, "notes_on_the_results": {"notes": ["As the Fermi level rises through the gap, the defect's charge seems to go from +2 to +1, then 0. (+2/+1) isn't settled: at a charge of +1, a further electron may well be held like the one before it, but this method can't show by how much. (+1/0) isn't settled: at a charge of +1, a further electron may well be held like the one before it, but this method can't show by how much. It isn't known whether the defect can turn negative.", "Counting from the valence-band top, the study from r²SCAN's energies, in HSE06's gap of 1.7 eV, has (+3/+2) at 0.01 eV; (+2/+1) at 0.08 eV; (+1/0) not settled. That puts (+3/+2) 1.68 eV and (+2/+1) 1.60 eV below HSE06's conduction-band bottom.", "At a charge of +2, with one unpaired electron and 68% of the atoms' spin on five Co, its 3 nearest C (at first 1.74 Å away) move by up to 0.8 Å outwards and 0.1 Å inwards.", "At a charge of +2, DD-RSH-CAM leaves a force of 1.4 eV/Å, net of any in the perfect cell, on an atom, so that state might gain up to some tenths of an eV by relaxing.", "At a charge of +2 the host's own atoms have taken moments in the hybrid, which the runs without spin lack. That can make it far too stable, so these levels and energies can't be trusted.", "These further numbers aren't settled. By DD-RSH-CAM's own states, at +3, +2, +1 and −3, (+2/+1) lies 2.14 eV inside the conduction band."], "on_the_method": {"known_error": "This sort of defect wasn't checked systematically, but donors' levels deeper than 0.1 eV were 0.4 eV from measured ones on average, and anion vacancies' 0.2 eV."}}, "run_times": {"this_property": ["Our DFT code, r²SCAN DFPT permittivity and Born charges with their ground state (20 atoms, 45 k-points, further k-points of its own for the field's response): 19 s on 16 vCPUs (AMD EPYC).", "Our DFT code, RPA@r²SCAN dielectric matrix at one q-point with its ground state (20 atoms, 2 k-points, 1,467 empty bands, 150 eV screening cutoff): 36 s on 16 vCPUs (AMD EPYC).", "Our DFT code, DD-RSH-CAM single point (20 atoms, 45 k-points): 88 s on 16 vCPUs (AMD EPYC).", "Our DFT code, DD-RSH-CAM's screened stand-in single point with band energies (20 atoms, 45 k-points, bands at 1 k-point): 2.0 min on 16 vCPUs (AMD EPYC).", "Our DFT code, r²SCAN single point (20 atoms, 45 k-points): 8 s on 4 vCPUs (Intel Xeon 6975P-C).", "Our DFT code, HSE06 single point with band energies (20 atoms, 45 k-points, bands at 1 k-point): 74 s on 16 vCPUs (AMD EPYC).", "Our DFT code, r²SCAN single point with band energies (20 atoms, 96 k-points, bands at 4 k-points): 18 s on 4 vCPUs (AMD EPYC).", "Our DFT code, r²SCAN DFPT Γ-point phonons, permittivity and Born charges with their ground state (20 atoms, 45 k-points, further k-points of its own for the field's response): 50 s on 16 vCPUs (AMD EPYC).", "pydefect, finite-size charge corrections, 36 runs: 2 to 4 s each on 4 vCPUs (AMD EPYC), summing to 93 s.", "Its runs, timed or not, include those on the perfect crystal, and the semilocal search for the defect's structures."]}}